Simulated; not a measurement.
{"formula": "La2BiAs3", "space_group": "Imm2", "property": "electric field gradients and quadrupole couplings", "method": {"name": "r²SCAN+rVV10", "program": "dft", "known_error": "In our tests on 74 crystals, 83 quadrupole couplings of various elements lay typically 10% from the measured ones, and within 25% four times in five, though small ones can be far off."}, "notes": ["The gradients are for atoms at rest. Vzz is the tensor's principal value of largest size. A coupling is the size of eQVzz/h, for the isotope's tabulated quadrupole moment Q (Stone, IAEA, INDC(NDS)-0833, 2021, and for Bi arXiv:2503.19488). A site's number counts its element's sites in the structure's order. The gradients are calculated with harder PAW data than usual, which can change the gradients at elements other than Bi by about a tenth.", "Spin–orbit coupling is left out, which can move the gradients at and beside Bi. In our tests it moved some heavy elements' by next to nothing, and Bi's in Bi₂Se₃ by over half.", "The remaining notes are on the crystal's structure and ground state.", "Without spin–orbit coupling, the gap in r²SCAN+rVV10 of a compound of Pb, Bi or Po can be far wider than the real one, as it is in PbTe and Bi₂Te₃.", "With spin–orbit coupling a gap in r²SCAN+rVV10 is usually too narrow, so it needn't be nearer the real one than the gap without."], "structure": {"cell": {"a": 4.305, "b": 18.428, "c": 4.384}, "sites": [["La", "4d", 0, 0.3345, 0], ["Bi", "2a", 0, 0, 0.0715], ["As", "2b", 0, 0.5, -0.008], ["As", "4d", 0, 0.167, 0.0064]], "relaxed_in": "r²SCAN+rVV10", "starting_structure": "a calculated one from the Alexandria database"}, "values": {"sites": {"La": {"Vzz_1e21_V_per_m2": 3.31, "asymmetry": 0.2, "isotope": "139La", "quadrupole_coupling_size_MHz": 16.5, "highest_NQR_line_MHz": 3.52}, "Bi": {"Vzz_1e21_V_per_m2": 26.5, "asymmetry": 0.34, "Vzz_axis": "along b (towards a neighbouring As)", "isotope": "209Bi", "quadrupole_coupling_size_MHz": 270, "highest_NQR_line_MHz": 44.6}, "As1": {"Vzz_1e21_V_per_m2": -26.9, "asymmetry": 0.2, "isotope": "75As", "quadrupole_coupling_size_MHz": 203, "highest_NQR_line_MHz": 102}, "As2": {"Vzz_1e21_V_per_m2": 10.7, "asymmetry": 0.08, "isotope": "75As", "quadrupole_coupling_size_MHz": 80.7, "highest_NQR_line_MHz": 40.4}}}, "ground_state": {"method": "r²SCAN+rVV10", "program": "dft", "energy_above_hull_meV_per_atom": 41, "magnetic_order": "none"}, "notes_on_the_results": {"notes": ["By Löwdin's projections, Bi's p orbital along the axis of Vzz holds 0.81 electrons, and the two across it 0.87 each on average. These counts move charge from anions to cations, so they compare only between sites with like neighbours, and to about 0.03 electron. In our tests an imbalance of under 0.2 electron followed the gradient poorly."]}, "run_times": {"this_property": ["r²SCAN+rVV10 single point with electric field gradients (6 atoms, 243 k-points, 800 eV cutoff): 75 s on 4 vCPUs (AMD EPYC).", "r²SCAN+rVV10 single point (6 atoms, 243 k-points): 31 s on 4 vCPUs (AMD EPYC).", "Together these used 7.1 vCPU-minutes."]}}